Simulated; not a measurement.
{"formula": "PdSeO3", "space_group": "C2/m", "property": "point defect", "of": {"defect": "interstitial Cu"}, "method": {"name": "HSE06 supercell at one k-point, with the atoms held where r²SCAN+rVV10 left them after a search in PBEsol, and corrected for its size", "program": "VASP 6.6.1, with our DFT code for the band gap and the permittivities, and pydefect 0.10.1 for the correction", "known_error": "This sort of defect wasn't checked systematically, but donors' levels deeper than 0.1 eV were 0.3 eV from measured ones on average, and anion vacancies' 0.5 eV."}, "notes": ["Charges from +3 to −1 were calculated, in a supercell of 50 atoms whose images lie 9.7 Å apart. There, at one mean-value k-point, away from Γ, VASP relaxed eleven defect structures with PBEsol, and then, with r²SCAN+rVV10, the best at each charge that the defect held. A relaxation stops, often at its first step in the second functional, once it is predicted to gain under 4 meV more in the first or 8 meV in the second, and that gain is counted. One that runs out of steps may have up to 50 meV left. The size correction (after Kumagai and Oba) uses a static permittivity of 5.1 to 7.6 by axis.", "Where Cu has a partly filled d or f shell, its levels are less sure, since its structures and spins come from semilocal functionals, and a hybrid too can misplace such a shell.", "Each charge's spin was chosen at a k-point that splits degenerate levels, and in PBEsol unless another came close there, so a higher one may be the true one. Only its likeliest places were calculated, so a lower one may have been missed. Only the nearest neighbours are listed, so longer bonds may be left out."], "caution": "The crystal's structure or ground state is in some doubt; see the notes after the results.", "values": {"host_band_gap_eV": 2.19, "stable_charges": [1, 0], "further_charges_may_be_stable": true, "transition_levels": [{"charges": "+1/0", "above_valence_band_eV": 1.82, "below_conduction_band_eV": 0.37}]}, "structure": {"cell": {"a": 6.582, "b": 7.082, "c": 7.017, "beta": 117.35}, "sites": [["Pd", "4e", 0.25, 0.25, 0], ["Se", "4i", 0.1691, 0, 0.3556], ["O", "4i", 0.1136, 0, 0.8655], ["O", "8j", 0.2244, 0.3083, 0.7096]], "relaxed_in": "r²SCAN+rVV10", "starting_structure": "a calculated one from the Materials Project"}, "ground_state": {"method": "r²SCAN+rVV10", "program": "our DFT code", "energy_above_hull_meV_per_atom": 7, "magnetic_order": "none"}, "notes_on_the_results": {"notes": ["VASP then ran HSE06 on three of the defect's structures and on the perfect cell, with the atoms held. Those are the states that were stable in r²SCAN or might become so, with any other spin that lay lowest in PBEsol but that neither of the two could hold, and the hybrid hasn't tested any other charge. The valence-band top is the perfect cell's highest level, moved by r²SCAN's step from its k-point to the true top, and the gap of 2.2 eV is HSE06's by our DFT code.", "As the Fermi level rises through the gap, the defect's charge goes from +1 to 0. (+1/0) lies 1.82 eV above the valence-band top and 0.37 eV below the conduction-band bottom. No negative state was found to be stable in the gap (but no starting structure put a second electron into the first one's distortion).", "Counting from the valence-band top, the study from r²SCAN+rVV10's energies, in the same gap, has (+1/0) at 1.67 eV. That study's energy at a charge of 0 isn't plain r²SCAN's, whose self-interaction tends to spread a carrier. The trapped electron's energy is taken from its orbital, as calculated in the same structure without that carrier. Not all of that study's levels are settled.", "At a charge of +1, it has 4 O at 2.16 to 2.44 Å and 1 Se at 2.54 Å. At a charge of 0, with one unpaired electron and 64% of the atoms' spin on one Pd, it has 5 O at 2.18 to 2.65 Å and 1 Se at 2.58 Å.", "With self-interaction taken out, the study in r²SCAN traps an electron 0.52 eV from the conduction-band bottom, at a charge of 0. Methods can differ by half an eV or more on such a carrier, even on one structure.", "The remaining notes are on the crystal's structure and ground state.", "In our tests on compounds of Rh, Ir, Pd, Pt or Au with oxygen or a halogen, so narrow a gap in r²SCAN+rVV10 was typically 45 to 65% narrower than HSE06's, which may itself be too wide."]}, "run_times": {"this_property": ["Our DFT code, r²SCAN single point, 2 runs (10 atoms): 7 s (64 k-points) and 10 s (288 k-points) on 4 vCPUs (AMD EPYC).", "Our DFT code, r²SCAN single point with band energies (10 atoms, 144 k-points, bands at 258 k-points): 8 s on 16 vCPUs (AMD EPYC).", "Our DFT code, r²SCAN single point with band energies, 2 runs (10 atoms, 144 k-points): 7 s (bands at 22 k-points) and 11 s (bands at 4 k-points) on 4 vCPUs.", "Our DFT code, HSE06 single point with band energies (10 atoms, 128 k-points, bands at 2 k-points): 52 s on 16 vCPUs (AMD EPYC).", "Our DFT code, r²SCAN DFPT Γ-point phonons, permittivity and Born charges with their ground state (10 atoms, 288 k-points, further k-points of its own for the field's response): 3.7 min on 16 vCPUs (Intel Xeon).", "pydefect, finite-size charge corrections, 18 runs: 2 to 4 s each on 4 vCPUs, summing to 43 s.", "Its runs, timed or not, include those on the perfect crystal, and the semilocal search for the defect's structures."]}}